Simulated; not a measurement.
{"formula": "Sc4Ir2Cu", "space_group": "R-3m", "property": "surface energy and work function", "of": {"face": "(0 1 -1 2)", "termination": "half a plane of Cu, with 2 Sc at 0.92 Å beneath it as cut"}, "method": {"name": "r²SCAN on a slab", "program": "dft", "known_error": "In our r²SCAN tests, work functions were 0.2 eV too low on average and up to 0.7 (37 faces of 16 crystals), and five elements' mean surface energies within 21% of measurement; compounds' are untested."}, "notes": ["The surface stress is rough: in our test on one face of a metal, it went from 0.8 to 1.9 N/m with the mesh and the thickness.", "The cut leaves half of one plane on each side, and a face that ends in a whole plane can have very different values.", "The cut breaks 17.0 Sc–Sc (3.12 to 3.29 Å), 11.3 Sc–Cu (2.80 to 2.81 Å), 11.3 Sc–Ir (2.73 to 2.82 Å) and 8.5 Ir–Cu (3.16 Å) bonds per nm², for the two new faces together.", "The slab is bare and stoichiometric. A learned potential (PET-OMat) chose its cut and starting positions, from which r²SCAN relaxed it. A reconstruction may have been missed, and no other thickness was tried.", "The values leave out spin–orbit coupling."], "structure": {"cell": {"a": 4.538, "c": 21.947}, "sites": [["Sc", "6c", 0, 0, 0.128], ["Sc", "6c", 0, 0, 0.3787], ["Ir", "6c", 0, 0, 0.2525], ["Cu", "3a", 0, 0, 0]], "relaxed_in": "r²SCAN", "starting_structure": "a calculated one from the Alexandria database", "slab": {"atoms": 56, "thickness_A": 14.8, "surface_cell": {"a": 7.77, "b": 9.08, "gamma": 90.0}}}, "values": {"surface_energy_J_per_m2": 1.36, "work_function_eV": 3.12, "tensile_surface_stress_averaged_over_directions_N_per_m": 2.9, "outer_atoms_move_out_from_slab_middle_A": {"Cu": -0.4}}, "ground_state": {"method": "r²SCAN", "program": "dft", "energy_above_hull_meV_per_atom": 4, "magnetic_order": "none"}, "notes_on_the_results": {"notes": ["Another cut of this face gives 1.38 J/m², as the mean of its two sides."]}, "run_times": {"this_property": ["The learned potential PET-OMat, first guess at the structure, which DFT may not use (7 atoms): 9 s on 4 vCPUs (Intel Xeon).", "The learned potential PET-OMat, screening and relaxations of candidate slabs, 3 runs (at most 112 atoms): from 45 s (1 face) to 2.8 min (14 faces) on 16 vCPUs (Intel Xeon), summing to 4.5 min.", "r²SCAN relaxation in a fixed cell, 4 runs (cell with vacuum): from 8 s (14 atoms, 64 k-points, 4 steps) to 2.7 min (28 atoms, 40 k-points, 6 steps) on 16 vCPUs, summing to 4.8 min.", "r²SCAN single point, 4 runs: from 56 s (14 atoms, 144 k-points, cell with vacuum) to 2.7 min (7 atoms, 1,428 k-points) on 4 vCPUs (Intel Xeon), summing to 7.2 min.", "r²SCAN single point, 4 runs: from 52 s (28 atoms, 84 k-points, cell with vacuum) to 78 s (56 atoms, 42 k-points, cell with vacuum) on 16 vCPUs, summing to 4.2 min.", "Together these used 4.1 vCPU-hours.", "These runs were for 4 cuts of its faces together."]}}